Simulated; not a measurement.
{"formula": "Ba2Cu2SbO6", "space_group": "C2/m", "property": "relaxed structure and formation energy", "method": {"name": "r²SCAN+U (U = 3 eV on Cu)", "program": "dft", "known_error": "On oxides, oxysalts and halides of mono- and divalent Cu in our tests, each left out of the fit of its elements' energies, it missed measured formation enthalpies by 0.02 eV per atom on average. Its competing phases and elements may have used any of our builds. Put on one zero, their energies agreed within 0.13 meV per atom in nine of ten, but about one magnetic run in fifty ended in another state."}, "notes": ["A learned potential took the relaxation's first steps, and DFT finished it. No distortion of lower symmetry was looked for, except any that an order of spins or orbitals brings, so the crystal may be unstable against one.", "The values with spin–orbit coupling rest on a further run, with no atom moved and the spins started along c. All the others leave it out.", "The hull is built from a list of measured and predicted phases of these elements, in the same method. Most of those were relaxed by a learned potential and then loosely by DFT, which in a few left the potential's cell as it was.", "The energies of the metals with a U, and of O₂, F₂ and Cl₂, each have a shift that is fitted to measured formation enthalpies.", "The states at the Fermi level are averaged over about 0.1 eV.", "A label such as O1 counts that element's sites, in the structure's order.", "The formation energy is relative to bcc Ba, Cu's fitted energy, rhombohedral Sb and O₂'s fitted energy.", "Our list of phases has no other structure of this formula, so none was compared.", "r²SCAN+U can choose the wrong magnetic order, or give one to a crystal that really has none.", "With a U, an order of the d orbitals can distort a crystal far more than it really does."], "caution": "Some of these results are doubtful; see the notes after them.", "structure": {"cell": {"a": 10.343, "b": 5.808, "c": 6.253, "beta": 120.5}, "sites": [["Ba", "4i", 0.222, 0, 0.6885], ["Cu", "4i", 0.4305, 0, 0.2552], ["Sb", "2a", 0, 0, 0], ["O", "4i", 0.2199, 0, 0.1296], ["O", "8j", 0.0393, 0.2325, 0.2637]], "relaxed_in": "r²SCAN+U (U = 3 eV on Cu)", "before_relaxation": {"source": "a calculated one from the Alexandria database", "space_group": "R-3m", "cell": {"a": 6.004, "c": 16.217}, "sites": [["Ba", "6c", 0, 0, 0.2228], ["Cu", "6c", 0, 0, 0.4154], ["Sb", "3a", 0, 0, 0], ["O", "18h", 0.1506, 0.8494, 0.0794]]}}, "values": {"formation_energy_eV_per_atom": -1.912, "energy_above_hull_meV_per_atom": 69, "band_gap_eV": 0.0, "states_at_fermi_level_per_eV_per_atom": 0.33, "unenhanced_sommerfeld_coefficient_mJ_per_K2_per_mol_of_atoms": 0.78, "density_g_per_cm3": 6.36, "volume_Å3_per_atom": 14.71, "magnetic_order": "ferromagnetic", "kind_of_order_is_decided_in_this_method": false, "net_moment_μB_per_formula_unit": 1.0, "formation_energy_with_spin_orbit_eV_per_atom": -1.909, "band_gap_with_spin_orbit_eV": 0.0, "states_at_fermi_level_with_spin_orbit_per_eV_per_atom": 0.33, "dimensions_of_bonding": 3, "is_polar": false, "nearest_neighbours_Å": {"Cu–O": 1.9, "Sb–O": 1.99, "Ba–O": 2.71}, "neighbours": {"Ba": "9 O at 2.71 to 3.17 Å and 1 Cu at 3.07 Å [1 more O at 3.48 Å]", "Cu": "3 O at 1.90 Å and 1 Cu at 2.64 Å [CuO₃, with angles of 109 and 123°]", "Sb": "6 O (2 at 1.99 and 4 at 2.01 Å) [SbO₆ octahedron, angles 85 to 95°]", "O1": "1 Cu at 1.90 Å, 1 Sb at 1.99 Å (Cu–O–Sb 180°) and 3 Ba (1 at 2.77 and 2 at 3.07 Å)", "O2": "1 Cu at 1.90 Å, 1 Sb at 2.01 Å (Cu–O–Sb 131°) and 3 Ba (1 at 2.71, 1 at 2.80 and 1 at 3.17 Å)"}, "shortest_distances_of_other_pairs_Å": {"Cu–Sb": 3.56, "Ba–Sb": 3.69, "Ba–Ba": 3.96}, "lowest_mixture_of_other_formulas": [{"formula": "Ba4Sb2O9", "space_group": "P6_3/m", "share_of_atoms": 0.682, "formation_energy_eV_per_atom": -2.574, "structure_is_by_analogy": true}, {"formula": "CuO", "space_group": "C2/c", "share_of_atoms": 0.182, "formation_energy_eV_per_atom": -0.813, "structure_is_from": "the Materials Project"}, {"formula": "Cu2O", "space_group": "Pn-3m", "share_of_atoms": 0.136, "formation_energy_eV_per_atom": -0.575, "structure_is_from": "the Materials Project"}], "energy_above_that_mixture_meV_per_atom": 69}, "notes_on_the_results": {"notes": ["The crystal's relaxation moved far from the starting structure.", "The crystal's relaxation began in space group R-3m with 11 atoms in the primitive cell, and didn't keep that symmetry.", "Through its 9 O, Ba shares faces with 1 Ba and 1 Sb, edges with 4 Ba, 3 Cu and 3 Sb, and corners with 6 Ba and 3 Cu. Through its 3 O, Cu shares edges with 3 Ba, and corners with 3 Ba and 3 Sb. Through its 6 O, Sb shares faces with 2 Ba, edges with 6 Ba, and corners with 6 Cu.", "The magnetic order is undecided, since the lowest states are too close to rank with confidence.", "Occupations of the d shells' natural orbitals, out of 1 for each spin, with U = 3 eV on Cu: Cu, majority 1.00 × 2, 0.99 × 2, 0.97 and minority 1.00 × 2, 0.99, 0.96, 0.70.", "The electrons with a U may settle in several states, and this is the lowest that a search found in this cell. The orbitals with a U have less symmetry than the starting structure, and the atoms were free to follow.", "Its Fermi level lies about 0.3 eV above a gap of about 0.4 eV, with 1 electron between them for every 11 atoms, and about 0.4 eV below a gap of about 0.8 eV, with 1 hole between them for every 11 atoms.", "The crystal comes out as a metal with its U, which suits insulators: a U favours moments, and an order of charges or orbitals that would open a gap can be missed."]}, "run_times": {"relaxation_and_ground_state": ["The learned potential PET-MAD, first guess at the structure, which DFT may not use (11 atoms): 12 s on 4 vCPUs (AMD EPYC).", "r²SCAN+U single point (11 atoms, 4×4×4 k-mesh, spin-polarised): 18 s on 4 vCPUs (AMD EPYC).", "r²SCAN+U search for the lowest filling of the orbitals, 3 runs (11 atoms, 16 k-points, spin-polarised, light settings): 10 to 46 s each on 4 vCPUs (AMD EPYC), summing to 91 s.", "r²SCAN+U single point, 6 runs (11 atoms): from 8 s (36 k-points, spin-polarised, light settings) to 17 s (60 k-points, spin-polarised) on 4 vCPUs (AMD EPYC), summing to 70 s.", "r²SCAN+U single point, 19 runs (spin-polarised): from 8 s (11 atoms, 180 k-points, light settings) to 37 s (11 atoms, 560 k-points) on 16 vCPUs (AMD EPYC), summing to 4.8 min.", "r²SCAN+U relaxation, 3 runs (11 atoms, spin-polarised): from 25 s (240 k-points, 6 steps) to 47 s (240 k-points, 13 steps) on 16 vCPUs (AMD EPYC), summing to 1.9 min.", "r²SCAN+U single point with band energies, 2 runs (11 atoms, 560 k-points, spin-polarised): 23 s (bands at 21 k-points) and 34 s (bands at 375 k-points) on 16 vCPUs (AMD EPYC).", "r²SCAN+U single point with density of states (11 atoms, 5×5×5 k-mesh, 10×10×10 k-mesh for the density of states, spin-polarised): 14 s on 16 vCPUs (AMD EPYC).", "r²SCAN+U+SOC single point with density of states (11 atoms, 5×5×5 k-mesh, 10×10×10 k-mesh for the density of states): 70 s on 16 vCPUs (AMD EPYC).", "Together these used 2.6 vCPU-hours."]}}